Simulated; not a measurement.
{"formula": "Ti2Nb2Co", "space_group": "I4/mmm", "property": "electric field gradients and quadrupole couplings", "method": {"name": "r²SCAN", "program": "dft", "known_error": "In our tests on 74 crystals, none a known magnet or with a U, 83 quadrupole couplings lay typically 10% from the measured ones, but small ones can be far off, and in four salts with nearly degenerate d orbitals Fe's Mössbauer splittings were mostly 1.6 to 3 times too large."}, "notes": ["The gradients are for atoms at rest. Vzz is the tensor's principal value of largest size. A coupling is the size of eQVzz/h, for the isotope's tabulated quadrupole moment Q (Stone, IAEA, INDC(NDS)-0833, 2021).", "The gradients are those of the magnetic state, whose order, uneven filling of the orbitals or slight distortion can give a site a gradient or an asymmetry that the structure's symmetry forbids. Where it makes a site's atoms differ, the largest is given. An NQR line leaves out the hyperfine field of that order, which would split it.", "The remaining notes are on the crystal's structure and ground state.", "r²SCAN puts the magnetic metals Cr, Fe and Co too low in energy beside many of their compounds, so one that has been made can seem unstable, most of all where that element is among its competing phases.", "r²SCAN can give a metal moments that are too large, or that the real one lacks, and can choose the wrong order."], "caution": "Some of these results are doubtful; see the notes after them.", "structure": {"cell": {"a": 3.156, "c": 15.981}, "sites": [["Ti", "4e", 0, 0, 0.4094], ["Nb", "4e", 0, 0, 0.1984], ["Co", "2a", 0, 0, 0]], "relaxed_in": "r²SCAN", "starting_structure": "a calculated one from the Alexandria database"}, "values": {"sites": {"Ti": {"Vzz_1e21_V_per_m2": 1.43, "asymmetry": 0.0, "isotope": "49Ti", "quadrupole_coupling_size_MHz": 8.52, "highest_NQR_line_MHz": 1.83}, "Nb": {"Vzz_1e21_V_per_m2": 1.74, "asymmetry": 0.0, "Vzz_axis": "along c", "isotope": "93Nb", "quadrupole_coupling_size_MHz": 13.5, "highest_NQR_line_MHz": 2.25}, "Co": {"Vzz_1e21_V_per_m2": -4.37, "asymmetry": 0.0, "isotope": "59Co", "quadrupole_coupling_size_MHz": 44.4, "highest_NQR_line_MHz": 9.52}}}, "ground_state": {"method": "r²SCAN", "program": "dft", "energy_above_hull_meV_per_atom": 62, "magnetic_order": "antiferromagnetic"}, "notes_on_the_results": {"notes": ["By Löwdin's projections, Nb's d orbitals hold 4.54 electrons, and dxy + dx²−y² − (dxz + dyz)/2 − dz² is +0.02, with z along the axis of Vzz. These counts move charge from anions to cations, so they compare only between sites with like neighbours, and to about 0.03 electron. A positive imbalance makes Vzz more positive, but uneven p orbitals, which aren't counted, often outweigh it.", "At Ti and Co, a coarser mesh of k-points may change the gradient by up to a quarter, or by 0.04 × 10²¹ V/m² where it is small."]}, "run_times": {"this_property": ["r²SCAN single point with electric field gradients, 2 runs (10 atoms, spin-polarised): 39 s (1,176 k-points) and 60 s (2,592 k-points) on 16 vCPUs (Intel Xeon).", "r²SCAN single point (10 atoms, 576 k-points, spin-polarised): 20 s on 16 vCPUs (Intel Xeon).", "Together these used 32 vCPU-minutes."]}}